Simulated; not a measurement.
{"formula": "Na2MgMnF6", "space_group": "P2_1/c", "property": "Bader charges", "method": {"name": "r²SCAN+U (U = 1.7 eV on Mn), with Bader's analysis of the density", "program": "our DFT code", "known_error": "In our tests on over 100 crystals, our DFT code's and VASP's mean charges of an element differed by 0.01 e in the median, and by about 0.3 e at most, in perchlorates, where our DFT code's match a calculation with all the electrons."}, "notes": ["A Bader charge is not an oxidation state: in a salt it's usually smaller, and in an alloy it also counts how the atoms share the space.", "Our own script averages the atoms' charges, and gives any maximum of the density on a bond between two like atoms of a non-metal or metalloid to those atoms.", "The remaining notes are on the crystal's structure and ground state.", "In our tests on five chlorides and bromides, the gap in r²SCAN with a U was up to 1.5 eV too narrow. We have tested no fluoride, whose gap may be several eV too narrow.", "r²SCAN+U can choose the wrong magnetic order, or give one to a crystal that really has none."], "caution": "The crystal's structure or ground state is in some doubt; see the notes after the results.", "values": {"mean_charges_e": {"Na": 0.91, "Mg": 1.79, "Mn": 1.64, "F": -0.87}, "mean_basin_volumes_Å3": {"Na": 8.2, "Mg": 4.4, "Mn": 9.8, "F": 14.7}}, "structure": {"cell": {"a": 5.408, "b": 5.627, "c": 9.477, "beta": 124.69}, "sites": [["Na", "4e", 0.2333, 0.0584, 0.7505], ["Mg", "2a", 0, 0, 0], ["Mn", "2d", 0.5, 0, 0.5], ["F", "4e", 0.1251, 0.2075, 0.439], ["F", "4e", 0.2397, 0.6915, 0.4437], ["F", "4e", 0.3524, 0.0444, 0.2411]], "relaxed_in": "r²SCAN+U (U = 1.7 eV on Mn)", "starting_structure": "a calculated one from the Alexandria database"}, "ground_state": {"method": "r²SCAN+U", "program": "our DFT code", "energy_above_hull_meV_per_atom": 4, "magnetic_order": "ferromagnetic", "kind_of_order_is_decided_in_this_method": false}, "notes_on_the_results": {"notes": ["The remaining notes are on the crystal's structure and ground state.", "The magnetic order is undecided, since the lowest states are too close to rank with confidence.", "The gap depends on the order: in r²SCAN+U and on the same k-points, another state, with opposed spins and no net moment, has a gap that is 0.24 eV wider."]}, "run_times": {"this_property": ["Our DFT code, r²SCAN+U single point with Bader charges (20 atoms, 168 k-points, spin-polarised): 31 s on 16 vCPUs (Intel Xeon)."]}}